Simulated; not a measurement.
{"material": "Hf0.5Zr0.5O2 with Y on 6.25% of the cation sites and compensating vacancies on 1.56% of the O sites, as a (111) film at -2% biaxial strain", "series": ["Hf0.5Zr0.5O2 with 2 X on cation sites and 1 anion vacancy, in a cell of 32 formula units, as a (111) film at -2% strain: the element X changes", "Hf0.5Zr0.5O2 with 2 Y on cation sites and 1 anion vacancy, in a cell of 32 formula units, as a (111) film: the strain changes", "Fluorite oxides with 2 Y on cation sites and 1 anion vacancy, in a cell of 32 formula units, as a (111) film at -2% strain: the host changes", "Hf0.5Zr0.5O2 with 2n Y on cation sites and n anion vacancies, in a cell of 32 formula units, as a (111) film at -2% strain: the number n changes"], "method": "Plane-wave PAW DFT in our DFT code, with static nuclei, in a neutral periodic cell of 32 formula units, Hf15Zr15Y2O63. Structures were searched with the learned potential PET-MAD, which also proposed the steps, and relaxed on r²SCAN+rVV10's forces at the k-point (¼, ¼, ¼). Values in r²SCAN, PBEsol and LDA are each relaxed again in that functional, on its own lattice, and HSE06's are single points on the r²SCAN+rVV10 structures. Energies, gaps and charges are taken on four k-points that include Γ, after a search for lower electronic states, which also tries spin in the main method, and in the others if the gap is narrow. A gap is between the last filled and the first empty level there, a defect's included. The smooth cutoff is centred at 570 eV, or 510 eV in HSE06. The film is a bulk cell with no surfaces, whose plane is held at this strain from the same composition's stress-free polar phase (positive is tensile). It can stretch and shear out of that plane. The polar phase's long axis is a, its polar and spacer layers alternate along b, and its polar axis is c. Space groups are those of the pure oxides. The starting state was tested for a plateau by relaxing its atoms further, towards 0.001 eV/Å, and then its cell if they moved, and any fall of over 0.5 meV per formula unit was kept. The reversed states and any minimum on a route weren't tested so. The cations are in one fixed quasi-random arrangement. Coordinations are Hoppe's effective ones, with their weighted bond lengths. The dopants' and vacancies' sites aren't searched again in the reversed state, so it can differ in energy. Uniform reversal is a climbing elastic band on which the rows of anions along c are held in step, as is the ions' net shift along a and b. The atoms are otherwise free. A barrier is its top over the starting state. That top wasn't tested for a second unstable direction, so a lower way may lie beside it. The polarisation is half the charge that a reversal moves along c, by Berry phases. Those phases, and the images' and the reversed state's energies, are at (¼, ¼, ¼). The steepest slope is the field along c at which the band's own path would run downhill throughout. Nothing is relaxed in a field, so it only estimates the intrinsic coercive field. Real films switch by nuclei and moving walls, at lower fields. The free path holds no atoms, and its barrier depends on the cell's size. It was searched with PET-MAD, on which its way between the saddles rests. The other methods have only the saddle that is highest in the main one.", "known_errors": ["The checks against measurements give mean differences, for r²SCAN+rVV10 unless another method is named. Our marks were set beforehand. A value's is in brackets, and changes between compositions or stresses have to be within 50% of their size, with 80% going the right way.", "The polarisation by the tetragonal route, against spontaneous ones inferred from Y-doped HfO2 films: 12% off on 3 values (mark 20%). This met our marks.", "That polarisation, against √3 times the remanent one of (111) HfO2 films with Ce, Y or Zr: 2.1 times as large on 5 values (mark 20%); the changes are 46% off; 2 of 2 go the right way. This missed our marks. A remanent value counts only the part of a film that is polar and switches.", "The steepest slope of a uniform reversal's energy against its polarisation, on the route where it's least, against the coercive fields along c of (111) HfO2 films with Ce, Y or Zr: 7.7 times as large on 5 values (mark 50%). This missed our marks. Films switch by nuclei and moving walls.", "Barriers have no measured values. Other dopants weren't checked, nor the effects of vacancies or strain.", "VASP's r²SCAN+rVV10 differs by 4% on 22 barriers (of 74 meV per formula unit on average).", "In undoped crystals, on 24 barriers (of 106 meV per formula unit on average), the differences from the RPA are 5% for r²SCAN+rVV10, 7% for r²SCAN, 5% for PBEsol, 9% for LDA and 12% for HSE06.", "The free path is searched twice, the second time harder, and the lower sound one is kept. ", "Our DFT code warns that the Berry phases' mesh is coarse, but 2×2×4 k-points changed 15 polarisations by 0.3% at most.", "Another quasi-random arrangement of the dopants changed 48 uniform barriers by 11% on average, and 37 meV per formula unit at most."], "starting_state": {"r²SCAN+rVV10": {"a_b_c_A": [5.21, 5.024, 5.07], "angles_deg": [88.3, 88.5, 88.6], "volume_per_cation_site_A3": 33.14, "by_element": {"Y": {"coordination": 6.4, "bond_A": 2.241, "bader_charge_e": 2.23}, "Hf": {"coordination": 6.7, "bond_A": 2.117, "bader_charge_e": 2.72}, "Zr": {"coordination": 6.6, "bond_A": 2.129, "bader_charge_e": 2.68}, "O": {"coordination": 3.4, "bond_A": 2.126, "bader_charge_e": -1.36}}, "mean_anion_shifts_from_fluorite_A": {"tetragonal_along_a": 0.335, "polar_along_c": 0.278, "antipolar_along_c": 0.272}, "mean_stress_in_the_plane_GPa": -7.9}, "gap_eV": {"r²SCAN+rVV10": 3.77, "HSE06": 4.88}}, "uniform_reversal": {"by the tetragonal structure": {"motion": "The threefold oxygens go back through their fluorite sites, and the same layers end polar.", "barrier_meV_per_formula_unit": {"r²SCAN+rVV10": 44.7, "r²SCAN": 43.4, "PBEsol": 41.2, "LDA": 38.0, "HSE06": 38.7}, "polarisation_uC_per_cm2": {"r²SCAN+rVV10": 51.8, "r²SCAN": 50.2, "PBEsol": 52.2, "LDA": 53.7}, "steepest_slope_as_a_field_there_and_back_MV_per_cm": {"r²SCAN+rVV10": [8.4, 7.6], "r²SCAN": [8.1, 7.0], "PBEsol": [8.1, 7.4], "LDA": [8.1, 6.8]}, "reversed_state's_energy_meV_per_formula_unit": {"r²SCAN+rVV10": 20.1, "r²SCAN": 20.2, "PBEsol": 18.3, "LDA": 18.1}, "r²SCAN+rVV10": {"band": "It began as a straight one by the undistorted tetragonal structure, since a band by way of the relaxed tetragonal minimum was higher.", "polarisation_normal_to_the_film_uC_per_cm2": 30.9, "anions'_mean_travel_against_the_cations_A": 0.554, "effective_charge_of_an_anion_over_that_travel_e": -1.97, "images": {"charge_switched_uC_per_cm2": [0.0, 6.3, 13.0, 20.8, 29.3, 39.1, 50.4, 61.5, 70.4, 77.8, 88.6, 96.9, 103.7], "energy_meV_per_formula_unit": [0.0, 5.4, 17.0, 26.9, 29.4, 23.7, 21.0, 31.0, 41.3, 44.7, 37.9, 25.4, 20.1], "largest_force_left_eV_per_A": 0.05}}, "top": {"r²SCAN+rVV10": {"a_b_c_A": [5.221, 5.056, 5.064], "angles_deg": [88.0, 88.5, 88.2], "volume_per_cation_site_A3": 33.37, "by_element": {"Y": {"coordination": 6.6, "bond_A": 2.243, "bader_charge_e": 2.24}, "Hf": {"coordination": 6.4, "bond_A": 2.116, "bader_charge_e": 2.73}, "Zr": {"coordination": 6.5, "bond_A": 2.131, "bader_charge_e": 2.69}, "O": {"coordination": 3.3, "bond_A": 2.129, "bader_charge_e": -1.36}}, "mean_anion_shifts_from_fluorite_A": {"tetragonal_along_a": 0.283, "polar_along_c": -0.132, "antipolar_along_c": -0.109}, "mean_stress_in_the_plane_GPa": -6.1}, "gap_eV": {"r²SCAN+rVV10": 4.15, "HSE06": 5.26}}}, "with the layers changing roles": {"motion": "The spacer layers turn polar as the polar ones turn into spacers. Halfway is the Pbcn structure, or the tetragonal one where the antipolar shift vanishes.", "barrier_meV_per_formula_unit": {"r²SCAN+rVV10": 44.6, "r²SCAN": 43.4, "PBEsol": 42.0, "LDA": 39.6, "HSE06": 39.6}, "polarisation_uC_per_cm2": {"r²SCAN+rVV10": 52.6, "r²SCAN": 50.7, "PBEsol": 53.0, "LDA": 54.9}, "steepest_slope_as_a_field_there_and_back_MV_per_cm": {"r²SCAN+rVV10": [8.3, 7.2], "r²SCAN": [8.1, 6.7], "PBEsol": [7.9, 6.4], "LDA": [8.1, 6.0]}, "reversed_state's_energy_meV_per_formula_unit": {"r²SCAN+rVV10": 19.3, "r²SCAN": 19.6, "PBEsol": 20.1, "LDA": 21.1}, "antipolar_shift_near_halfway_A": {"r²SCAN+rVV10": 0.01, "r²SCAN": 0.01, "PBEsol": 0.01, "LDA": 0.01}, "r²SCAN+rVV10": {"polarisation_normal_to_the_film_uC_per_cm2": 31.3, "anions'_mean_travel_against_the_cations_A": 0.561, "effective_charge_of_an_anion_over_that_travel_e": -1.97, "images": {"charge_switched_uC_per_cm2": [0.0, 8.9, 17.9, 26.7, 35.0, 41.8, 48.0, 57.6, 68.4, 79.6, 87.4, 95.6, 105.2], "energy_meV_per_formula_unit": [0.0, 9.6, 24.0, 29.6, 26.6, 21.8, 19.6, 24.5, 37.9, 44.7, 40.2, 28.9, 19.3], "largest_force_left_eV_per_A": 0.04}}, "top": {"r²SCAN+rVV10": {"a_b_c_A": [5.21, 5.056, 5.07], "angles_deg": [87.9, 88.5, 88.3], "volume_per_cation_site_A3": 33.34, "by_element": {"Y": {"coordination": 6.8, "bond_A": 2.259, "bader_charge_e": 2.24}, "Hf": {"coordination": 6.4, "bond_A": 2.113, "bader_charge_e": 2.73}, "Zr": {"coordination": 6.4, "bond_A": 2.129, "bader_charge_e": 2.69}, "O": {"coordination": 3.3, "bond_A": 2.128, "bader_charge_e": -1.36}}, "mean_anion_shifts_from_fluorite_A": {"tetragonal_along_a": 0.283, "polar_along_c": -0.139, "antipolar_along_c": 0.128}, "mean_stress_in_the_plane_GPa": -6.5}, "gap_eV": {"r²SCAN+rVV10": 4.06, "HSE06": 5.16}}}, "across the cation planes": {"motion": "The threefold oxygens go on through a plane of cations, by the Pbcm structure. That moves charge the opposite way to the other two routes.", "barrier_meV_per_formula_unit": {"r²SCAN+rVV10": 133.3, "r²SCAN": 146.0, "PBEsol": 136.7, "LDA": 133.3, "HSE06": 163.1}, "polarisation_uC_per_cm2": {"r²SCAN+rVV10": 65.3, "r²SCAN": 66.6, "PBEsol": 65.5, "LDA": 65.5}, "steepest_slope_as_a_field_there_and_back_MV_per_cm": {"r²SCAN+rVV10": [15.6, 14.5], "r²SCAN": [16.5, 15.6], "PBEsol": [16.3, 15.1], "LDA": [16.5, 15.1]}, "reversed_state's_energy_meV_per_formula_unit": {"r²SCAN+rVV10": 9.3, "r²SCAN": 9.9, "PBEsol": 9.4, "LDA": 9.3}, "r²SCAN+rVV10": {"polarisation_normal_to_the_film_uC_per_cm2": 38.9, "anions'_mean_travel_against_the_cations_A": 0.679, "effective_charge_of_an_anion_over_that_travel_e": -2.02, "images": {"charge_switched_uC_per_cm2": [0.0, 6.8, 16.6, 29.5, 46.4, 65.9, 84.2, 100.4, 113.8, 123.4, 130.5], "energy_meV_per_formula_unit": [0.0, 6.1, 34.0, 73.1, 114.6, 133.4, 117.3, 77.7, 38.0, 15.4, 9.3], "largest_force_left_eV_per_A": 0.05}}, "top": {"r²SCAN+rVV10": {"a_b_c_A": [5.248, 4.98, 4.988], "angles_deg": [89.7, 89.0, 88.7], "volume_per_cation_site_A3": 32.57, "by_element": {"Y": {"coordination": 6.2, "bond_A": 2.261, "bader_charge_e": 2.23}, "Hf": {"coordination": 6.2, "bond_A": 2.103, "bader_charge_e": 2.71}, "Zr": {"coordination": 6.1, "bond_A": 2.116, "bader_charge_e": 2.67}, "O": {"coordination": 3.1, "bond_A": 2.104, "bader_charge_e": -1.35}}, "mean_anion_shifts_from_fluorite_A": {"tetragonal_along_a": 0.36, "polar_along_c": 0.612, "antipolar_along_c": 0.613}, "mean_stress_in_the_plane_GPa": -5.8}, "gap_eV": {"r²SCAN+rVV10": 3.81, "HSE06": 4.86}}}}, "easiest_uniform_route": {"r²SCAN+rVV10": "with the layers changing roles or by the tetragonal structure (within 2 meV)", "r²SCAN": "by the tetragonal structure or with the layers changing roles (within 2 meV)", "PBEsol": "by the tetragonal structure or with the layers changing roles (within 2 meV)", "LDA": "by the tetragonal structure or with the layers changing roles (within 2 meV)", "HSE06": "by the tetragonal structure or with the layers changing roles (within 2 meV)"}, "lowest_free_path_found": {"search": "PET-MAD relaxed 14 paths, towards 3 reversed states. The one that was kept, by its r²SCAN+rVV10 top, began as the route across the cation planes, taken by single rows of oxygen. It has 7 high summits in PET-MAD, of which r²SCAN+rVV10 refined 1.", "barrier_meV_per_formula_unit": {"r²SCAN+rVV10": 33.1, "r²SCAN": 34.2, "PBEsol": 31.0, "LDA": 33.2, "HSE06": 36.2}, "PET-MAD": {"deepest_well_on_the_way_under_both_polar_states_meV_per_formula_unit": 11}, "r²SCAN+rVV10": {"barrier_eV_per_cell": 1.06, "barrier_over_the_lowest_uniform_one": 0.74, "rows_of_oxygen_at_the_top": {"under a fifth of the way": 4, "on their way": 4, "over four fifths of the way": 0}}, "top": {"r²SCAN+rVV10": {"a_b_c_A": [5.186, 5.046, 5.106], "angles_deg": [87.7, 88.4, 88.7], "volume_per_cation_site_A3": 33.36, "by_element": {"Y": {"coordination": 6.3, "bond_A": 2.244, "bader_charge_e": 2.23}, "Hf": {"coordination": 6.6, "bond_A": 2.117, "bader_charge_e": 2.72}, "Zr": {"coordination": 6.6, "bond_A": 2.132, "bader_charge_e": 2.68}, "O": {"coordination": 3.3, "bond_A": 2.127, "bader_charge_e": -1.35}}, "mean_anion_shifts_from_fluorite_A": {"tetragonal_along_a": 0.334, "polar_along_c": 0.421, "antipolar_along_c": 0.423}, "mean_stress_in_the_plane_GPa": -5.0}, "gap_eV": {"r²SCAN+rVV10": 3.71, "HSE06": 4.79}}}, "changes": {"from": "Hf0.5Zr0.5O2 with Y on 6.25% of the cation sites and compensating vacancies on 1.56% of the O sites, as a (111) film at 0% biaxial strain", "the barrier to uniform reversal by the tetragonal structure, in meV per formula unit": {"r²SCAN+rVV10": -3.8, "r²SCAN": -4.9, "PBEsol": -4.7, "LDA": -4.4, "HSE06": -8.2, "methods_agree_on_the_sign": "yes"}, "the barrier to uniform reversal with the layers changing roles, in meV per formula unit": {"r²SCAN+rVV10": -3.5, "r²SCAN": -4.0, "PBEsol": -3.7, "LDA": -2.9, "HSE06": -6.2, "methods_agree_on_the_sign": "yes"}, "the barrier to uniform reversal across the cation planes, in meV per formula unit": {"r²SCAN+rVV10": -15.3, "r²SCAN": -13.2, "PBEsol": -13.3, "LDA": -16.2, "HSE06": -13.3, "methods_agree_on_the_sign": "yes"}, "the barrier on the lowest free path found, in meV per formula unit": {"r²SCAN+rVV10": -8.8, "r²SCAN": -7.2, "PBEsol": -8.5, "LDA": -3.0, "HSE06": -3.9, "methods_agree_on_the_sign": "yes", "note": "The two paths lead to different reversed states, by different routes, which the methods can rank differently."}, "the polarisation that reverses by the tetragonal structure, in μC/cm²": {"r²SCAN+rVV10": 3.0, "r²SCAN": 3.1, "PBEsol": 2.8, "LDA": 2.4, "methods_agree_on_the_sign": "yes"}, "the polarisation that reverses across the cation planes, in μC/cm²": {"r²SCAN+rVV10": -1.2, "r²SCAN": -1.1, "PBEsol": -0.9, "LDA": -0.9, "methods_agree_on_the_sign": "yes"}}, "r²SCAN+rVV10_structure_at_the_top_with_the_layers_changing_roles": {"cell_A": [[10.416, 0.202, 0.16], [0.102, 10.11, 0.16], [0.102, 0.202, 10.138]], "fractional_positions": {"Y": "0.0021 0.9968 0.0255; 0.2396 0.5044 0.2774", "Hf": "0.0107 0.9942 0.5271; 0.9911 0.2594 0.7765; 0.0139 0.4890 0.5278; 0.9862 0.7536 0.2748; 0.2666 0.2579 0.5292; 0.2655 0.7574 0.5311; 0.4992 0.2447 0.2783; 0.4930 0.2602 0.7816; 0.5099 0.5108 0.0139; 0.5100 0.4921 0.5262; 0.4900 0.7543 0.2763; 0.7445 0.9980 0.7818; 0.7584 0.2573 0.0278; 0.7647 0.2580 0.5331; 0.7576 0.7609 0.0307", "Zr": "0.9884 0.2562 0.2773; 0.0065 0.4996 0.0259; 0.9891 0.7550 0.7738; 0.2400 0.9968 0.2845; 0.2432 0.9954 0.7745; 0.2386 0.2344 0.0062; 0.2445 0.5044 0.7779; 0.2561 0.7606 0.0343; 0.5038 0.0052 0.0269; 0.5119 0.9948 0.5307; 0.4892 0.7587 0.7770; 0.7455 0.0032 0.2798; 0.7382 0.5038 0.2784; 0.7490 0.5035 0.7756; 0.7629 0.7584 0.5299", "O": "0.1594 0.1051 0.1295; 0.0790 0.1034 0.3691; 0.1736 0.1021 0.6126; 0.1065 0.1271 0.8758; 0.1123 0.3624 0.1455; 0.1380 0.3566 0.4075; 0.1155 0.3627 0.6533; 0.1395 0.3734 0.8954; 0.1524 0.6107 0.1115; 0.0777 0.6099 0.3779; 0.1658 0.6076 0.6212; 0.0850 0.6093 0.8691; 0.1128 0.8585 0.1586; 0.1453 0.8656 0.4074; 0.1111 0.8664 0.6524; 0.1434 0.8648 0.8960; 0.4030 0.1719 0.1227; 0.3363 0.1435 0.3767; 0.4237 0.1472 0.6298; 0.3492 0.1328 0.8740; 0.3988 0.3837 0.3902; 0.3622 0.3880 0.6502; 0.3892 0.3826 0.9173; 0.4024 0.6283 0.1359; 0.3365 0.6546 0.3806; 0.4162 0.6401 0.6315; 0.3419 0.6389 0.8833; 0.3586 0.8897 0.1504; 0.3985 0.8893 0.4016; 0.3622 0.8857 0.6503; 0.3923 0.8859 0.9026; 0.6488 0.1253 0.1354; 0.5884 0.1054 0.3799; 0.6731 0.1056 0.6237; 0.5956 0.1193 0.8797; 0.5833 0.3806 0.1502; 0.6460 0.3623 0.3997; 0.6115 0.3625 0.6500; 0.6422 0.3745 0.8987; 0.6522 0.6214 0.1272; 0.5805 0.6071 0.3762; 0.6646 0.6048 0.6195; 0.5951 0.6196 0.8739; 0.6034 0.8772 0.1524; 0.6452 0.8649 0.4011; 0.6136 0.8654 0.6557; 0.6379 0.8749 0.9056; 0.8981 0.1482 0.1360; 0.8324 0.1466 0.3810; 0.9248 0.1479 0.6257; 0.8418 0.1408 0.8786; 0.8471 0.3905 0.1463; 0.8929 0.3925 0.4001; 0.8630 0.3867 0.6504; 0.8929 0.3836 0.9007; 0.9074 0.6438 0.1271; 0.8255 0.6509 0.3699; 0.9142 0.6401 0.6262; 0.8358 0.6402 0.8809; 0.8502 0.8826 0.1535; 0.8972 0.8882 0.4005; 0.8601 0.8908 0.6479; 0.8846 0.8798 0.8953"}}, "run_times": ["tighter r²SCAN+rVV10 relaxations of the phases in our DFT code, 5 runs (95 atoms): 61 to 137 s each on 8 vCPUs (AMD EPYC, Intel Xeon).", "one route's r²SCAN+rVV10 relaxations and elastic bands in our DFT code, with starts and steps from PET-MAD, 4 runs (95 atoms): 569 to 1,721 s each on 8 vCPUs (AMD EPYC, Intel Xeon).", "a search for paths with PET-MAD, and its r²SCAN+rVV10 saddles in our DFT code, 2 runs (95 atoms): 1,129 to 2,248 s each on 16 vCPUs (Intel Xeon).", "r²SCAN+rVV10 single points in our DFT code, with a search for lower electronic states and Bader charges (95 atoms): 2,950 s on 8 vCPUs (Intel Xeon).", "the phases, bands and saddle relaxed again in r²SCAN, in our DFT code, with steps from PET-MAD (95 atoms): 2,669 s on 8 vCPUs (Intel Xeon).", "tighter r²SCAN relaxations of the phases in our DFT code (95 atoms): 336 s on 8 vCPUs (Intel Xeon).", "r²SCAN single points in our DFT code, with a search for lower electronic states (95 atoms): 837 s on 8 vCPUs (Intel Xeon).", "the phases, bands and saddle relaxed again in PBEsol, in our DFT code, with steps from PET-MAD (95 atoms): 2,178 s on 8 vCPUs (Intel Xeon).", "tighter PBEsol relaxations of the phases in our DFT code (95 atoms): 347 s on 8 vCPUs (Intel Xeon).", "PBEsol single points in our DFT code, with a search for lower electronic states (95 atoms): 219 s on 8 vCPUs (Intel Xeon).", "the phases, bands and saddle relaxed again in LDA, in our DFT code, with steps from PET-MAD (95 atoms): 1,914 s on 8 vCPUs (Intel Xeon).", "tighter LDA relaxations of the phases in our DFT code (95 atoms): 154 s on 8 vCPUs (AMD EPYC).", "LDA single points in our DFT code, with a search for lower electronic states (95 atoms): 144 s on 8 vCPUs (AMD EPYC).", "HSE06 single points in our DFT code, with a search for lower electronic states (95 atoms): 1,532 s on 16 vCPUs (AMD EPYC 9R45).", "r²SCAN+rVV10 single points in our DFT code, with a search for lower electronic states and Berry phases (95 atoms): 3,033 s on 8 vCPUs (Intel Xeon).", "r²SCAN single points in our DFT code, with a search for lower electronic states and Berry phases (95 atoms): 3,767 s on 8 vCPUs (Intel Xeon).", "PBEsol single points in our DFT code, with a search for lower electronic states and Berry phases (95 atoms): 1,256 s on 8 vCPUs (Intel Xeon).", "LDA single points in our DFT code, with a search for lower electronic states and Berry phases (95 atoms): 803 s on 8 vCPUs (Intel Xeon)."]}